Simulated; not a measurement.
{"formula": "CaLaSn6", "space_group": "P4/mmm", "property": "plasma frequency and Fermi velocity", "method": {"name": "r²SCAN", "program": "The DFT code and BoltzTraP2 26.3.1", "known_error": "In our tests on 28 metals, its plasma frequencies missed the measured ones by 13% in the median and were mostly too high, most of all in the magnets Fe and FeSn, at 1.7 and 2.6 times the measured."}, "notes": ["BoltzTraP2 interpolated the bands from 4200 irreducible k-points. The sums over the Fermi surface are at 300 K, without spin–orbit coupling. The plasma frequency is Drude's, unscreened. All electrons are taken to have one mean free path λ, which isn't calculated. Correlations that make electrons heavier are left out.", "The remaining notes are on the crystal's structure and ground state.", "r²SCAN puts grey tin, the reference for Sn, about 0.1 eV per atom too far below white tin, the metal (against the real difference in Mehl et al., arXiv:2010.07168). So a metal's formation energy can be about 0.1 eV too high for each Sn atom, as our fit to measured intermetallics also finds, with a wide scatter. That changes its energy above the hull only where elemental Sn is a competing phase."], "values": {"plasma_frequency_eV": 6.18, "rms_fermi_velocity_1e5_m_per_s": 9.21, "resistivity_times_mean_free_path_1e-16_ohm_m2": 12.7, "lowest_plasma_frequency_eV": 5.99, "highest_plasma_frequency_eV": 6.56, "resistivity_times_mean_free_path_along_best_axis_1e-16_ohm_m2": 11.4, "resistivity_times_mean_free_path_along_worst_axis_1e-16_ohm_m2": 13.4}, "structure": {"cell": {"a": 4.76, "c": 9.58}, "sites": [["Ca", "1a", 0, 0, 0], ["La", "1b", 0, 0, 0.5], ["Sn", "1c", 0.5, 0.5, 0], ["Sn", "1d", 0.5, 0.5, 0.5], ["Sn", "4i", 0, 0.5, 0.2446]], "relaxed_in": "r²SCAN", "starting_structure": "a calculated one from the Alexandria database"}, "ground_state": {"method": "r²SCAN", "program": "dft", "energy_above_hull_meV_per_atom": 28, "magnetic_order": "none"}, "notes_on_the_results": {"notes": ["The plasma frequency is 5.99 eV in the ab plane and 6.56 along c, with a root mean square of 6.18. On their own k-mesh, these sums have 0.47 states per eV and atom at the Fermi level.", "The resistivity times λ is 13.4 × 10⁻¹⁶ Ω m² in the ab plane and 11.4 along c, with a harmonic mean of 12.7."]}, "run_times": {"this_property": ["r²SCAN single point with band energies, 2 runs (8 atoms, 192 k-points): 12 s (bands at 50 k-points) and 23 s (bands at 105 k-points) on 4 vCPUs (AMD EPYC).", "r²SCAN single point with band energies, 10 runs (8 atoms, 192 k-points): from 11 s (bands at 252 k-points) to 50 s (bands at 2,100 k-points) on 16 vCPUs (AMD EPYC), summing to 4.0 min.", "BoltzTraP2, band interpolation and Boltzmann transport, 5 runs (8 atoms, 6 bands): from 8 s (50 irreducible k-points) to 37 s (1,575 irreducible k-points) on 4 vCPUs (AMD EPYC), summing to 89 s.", "BoltzTraP2, band interpolation and Boltzmann transport (8 atoms, 6 bands, 4,200 irreducible k-points): 1.8 min on 32 vCPUs (AMD EPYC).", "Together these used 2.2 vCPU-hours."]}}